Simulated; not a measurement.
{"series": "A molecule breaks one of a surface atom's bonds (the etchant: Cl₂; the proton's relay: none; the surface: Si₀.₅Ge₀.₅(100)-(2×1), with one Cl on each dimer atom; the site: 3; the atom's end groups at first: Cl; the kind of bond: one to the solid; the earlier steps' gas: Cl₂)", "what_changes": "the number of earlier steps on that atom, and where an atom has unlike bonds the one that breaks", "about": "These values are gathered from the members' own records, and the series may have further members that aren't given here. A pair of members is compared in the methods that have both. The methods disagree on it if two put it in opposite orders, each by more than any stated margin, and it's otherwise too close to tell if one is within that margin. Signs are counted likewise. A percentage is null where the mean size is within the margin. Agreement between methods doesn't show that they're right.", "quantities": [{"quantity": "the reaction energy, in eV", "methods_and_checks": [{"for": ["0, (*Ge)₂(*SiCl)GeCl, bond to *SiCl (a dimer bond)"], "about": "Plane-wave PAW DFT on slabs in VASP 6.6.1, with no zero-point terms. A learned potential proposed the structures, r²SCAN+rVV10 converged them, and any other method is a single point on those. Where 17 saddles from the same search were set against experiments, mostly for small molecules on silicon and metals, r²SCAN+rVV10's energy from the gas was off by 0.38 eV on average (70% of their mean size), and too low in 16. Against seven measured activation energies of eliminations from silanes, halodisilanes and germanes in the gas, r²SCAN+rVV10 with zero-point terms was off by 0.18 eV on average (8%), and missed our mark on the changes between like reactions (0.28 eV off, or about 100% of their mean size). On those molecules ωB97M-V (7%) and CCSD(T) (5%) met our marks. The highest step of one atom's removal didn't predict the measured activation energies of eight whole etches of Si and SiO₂, and missed our mark. Three of those, all by halogens or their atoms, had a stage for which no path to a stable product was found, and the other five were off by 0.8 eV on average (about 80%). These checks, and any counts of repeated searches, are from calculations in our DFT code, another code. The quickest 26 of 28 steps that were searched afresh in both codes had the same sort of outcome, though in one a search found only a part of the path. Their r²SCAN+rVV10 barriers and other energies differed by a mean 0.018 eV (under 2%), and by at most 0.05 eV but for two reaction energies (0.13 and 0.28 eV), whose searches probably found different products. The other 2 weren't compared. RPBE has no dispersion term, so can put a state that dispersion binds, as it does a large adsorbed molecule, far too high. The methods' agreement is therefore also counted without it. A value “on a cluster” is a hybrid's on the slab, corrected to the named method on a cluster that is cut from it, and so isn't independent of that hybrid's."}, {"for": ["2, (*Ge)GeCl₃, bond to *Ge (a back bond)"], "about": "Plane-wave PAW DFT on slabs in VASP 6.6.1, with no zero-point terms. A learned potential proposed the structures, r²SCAN+rVV10 converged them, and any other method is a single point on those. Where 17 saddles from the same search were set against experiments, mostly for small molecules on silicon and metals, r²SCAN+rVV10's energy from the gas was off by 0.38 eV on average (70% of their mean size), and too low in 16. Against seven measured activation energies of eliminations from silanes, halodisilanes and germanes in the gas, r²SCAN+rVV10 with zero-point terms was off by 0.18 eV on average (8%), and missed our mark on the changes between like reactions (0.28 eV off, or about 100% of their mean size). On those molecules ωB97M-V (7%) and CCSD(T) (5%) met our marks. The highest step of one atom's removal didn't predict the measured activation energies of eight whole etches of Si and SiO₂, and missed our mark. Three of those, all by halogens or their atoms, had a stage for which no path to a stable product was found, and the other five were off by 0.8 eV on average (about 80%). These checks, and any counts of repeated searches, are from calculations in our DFT code, another code. The quickest 26 of 28 steps that were searched afresh in both codes had the same sort of outcome, though in one a search found only a part of the path. Their r²SCAN+rVV10 barriers and other energies differed by a mean 0.018 eV (under 2%), and by at most 0.05 eV but for two reaction energies (0.13 and 0.28 eV), whose searches probably found different products. The other 2 weren't compared. RPBE has no dispersion term, so can put a state that dispersion binds, as it does a large adsorbed molecule, far too high. The methods' agreement is therefore also counted without it."}], "members": [{"member": "2, (*Ge)GeCl₃, bond to *Ge (a back bond)", "note": "Its own record lists a doubt. Earlier steps left its group in a pit, and the value includes the relief of any strain there. Its layer is crowded, and the value includes that strain or its relief.", "r²SCAN+rVV10": -3.1, "HSE06-D3(BJ)": -2.87, "rev-vdW-DF2": -2.75, "RPBE": -3.94}]}]}